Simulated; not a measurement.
{"formula": "NaInSe2", "space_group": "R-3m", "property": "large polarons", "method": {"name": "r²SCAN, by Fröhlich's model and Feynman's solution of it, from the band masses, the Born charges and the vibrations at Γ", "program": "dft", "known_error": "In our tests on six simple semiconductors and halides, the electrons' coupling lay within 20% of the value that follows from measurements in five (listed by Devreese, arXiv:cond-mat/0004497) and was half of it in CuCl (whose measured phonon we took from memory), and holes, edges of d or f bands and compounds of Pb, Bi or Po weren't tested."}, "notes": ["Spin–orbit coupling is left out. Where an edge is made of the levels of In or Se, other than s levels, it can change that carrier's mass severalfold, and the other values change with the mass.", "Masses are in electron masses, at the polar phonons' energy from each band edge, and α is the Fröhlich coupling. The model leaves out short-range forces, which can trap a carrier whatever its α.", "Here k is in the reciprocal vectors of the cell that is given.", "The remaining notes are on the crystal's structure and ground state.", "The gap in r²SCAN is typically 20 to 30% too narrow, by our tests."], "caution": "Some of these results are doubtful; see the notes after them.", "structure": {"cell": {"a": 3.997, "c": 20.886}, "sites": [["Na", "3a", 0, 0, 0], ["In", "3b", 0, 0, 0.5], ["Se", "6c", 0, 0, 0.2405]], "relaxed_in": "r²SCAN", "starting_structure": "a measured one from the Crystallography Open Database"}, "values": {"electron_frohlich_coupling": 1.29, "electron_polaron_binding_meV": 34, "electron_polaron_mass_m_e": 0.46, "hole_frohlich_coupling": 2.02, "hole_polaron_binding_meV": 54, "hole_polaron_mass_m_e": 1.2, "mean_longitudinal_polar_phonon_meV": 26}, "ground_state": {"method": "r²SCAN", "program": "dft", "energy_above_hull_meV_per_atom": 0, "magnetic_order": "none"}, "notes_on_the_results": {"notes": ["ε∞ is 6.48 and ε₀ is 16.1, and 1/ε∞ − 1/ε₀, as a mean over directions, is 0.0920. The longitudinal polar modes that screen most lie at about 26 meV.", "Electrons, at the zone-boundary point k = (0, 0.5, 1): the conductivity mass is 0.36, and α uses ⟨√m⟩² = 0.37. Summed over the polar modes, α is 1.29, and with a mean phonon of 26 meV the length √(ħ/2mω) is 19.7 Å. The polaron is bound by 34.3 meV, and its mass is 0.46.", "Holes, at a point near k = (0, 0.13, 1.04): the conductivity mass is 0.63, and α uses ⟨√m⟩² = 0.91. Summed over the polar modes, α is 2.02, and with a mean phonon of 26 meV the length √(ħ/2mω) is 12.6 Å. The polaron is bound by 54.5 meV, and its mass is 1.2. With the band's anisotropy, the coupling is taken to add to the polaron's mass as α = 2.89 would in a round band. By direction and band, the masses run from about 0.25 to 2.8 or more, so one mass stands for them only roughly.", "With so narrow a calculated gap, ε∞ and a light band's mass can be far off, and the polarons' values with them."]}, "run_times": {"this_property": ["r²SCAN DFPT Γ-point phonons, permittivity and Born charges with their ground state (4 atoms, 196 k-points, further k-points of its own for the field's response): 44 s on 4 vCPUs (AMD EPYC).", "r²SCAN single point with band energies, 3 runs (4 atoms, 108 k-points): from 5 s (bands at 1 k-point) to 9 s (bands at 197 k-points) on 4 vCPUs (AMD EPYC), summing to 21 s.", "Together these used 4.3 vCPU-minutes."]}}